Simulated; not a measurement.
{"formula": "HfSnO4", "space_group": "Cmmm", "property": "point defect", "of": {"defect": "Er on Hf's site"}, "method": {"name": "r²SCAN supercell at one k-point, searched from several starting structures in PBEsol, relaxed in VASP, given its energies by single points in our DFT code, corrected for its size, and set against HSE06's band edges, with the 4f electrons of Er held in the core, as many as Er³⁺ has", "program": "VASP 6.6.1 for the supercells' structures, with our DFT code for their energies, our DFT code for the band edges and the permittivity, and pydefect 0.10.1 for the correction", "known_error": "This sort of defect wasn't checked systematically, but donors' levels deeper than 0.1 eV were 0.4 eV from measured ones on average, and anion vacancies' 0.6 eV; any level at which the 4f shell of Er gains or loses an electron is missing, and so is any charge that needs one, and localised holes were up to 0.8 eV too deep; formation energies were 0.5 eV off for Schottky and Frenkel pairs, nearly all in halides, and a like calculation of neutral oxygen vacancies was 0.8 eV off. All those tests but the oxygen vacancies' had VASP's energies for the supercells, and not our DFT code's. The cells weren't relaxed again in our DFT code, which would usually change the energies only slightly. A capture's relaxation and emission peak are more sensitive to that."}, "notes": ["Charges from +1 to −1 were calculated, in a supercell of 72 atoms whose images lie 9.6 Å apart. There, at one mean-value k-point, away from Γ, VASP relaxed nine defect structures with PBEsol, and then, with r²SCAN, the best at each charge that the defect held. A relaxation stops, often at its first step in the second functional, once it is predicted to gain under 4 meV more in the first or 8 meV in the second, and that gain is counted. One that runs out of steps may have up to 50 meV left. The size correction (after Kumagai and Oba) uses a static permittivity of 14.2 to 17.7 by axis.", "The 4f electrons of Er are held in the core, so any band edge, level or trapping that they would bring is left out.", "The remaining notes are on the crystal's structure and ground state.", "The gap in r²SCAN is typically 20 to 30% too narrow, by our tests."], "caution": "Some of these results are doubtful; see the notes after them.", "structure": {"cell": {"a": 6.779, "b": 6.831, "c": 3.201}, "sites": [["Hf", "2a", 0, 0, 0], ["Sn", "2c", 0.5, 0, 0.5], ["O", "4h", 0.1957, 0, 0.5], ["O", "4i", 0, 0.3062, 0]], "relaxed_in": "r²SCAN", "starting_structure": "a calculated one, made by putting other elements into a structure from the Materials Project or the Crystallography Open Database and relaxing it with the learned potential PET-OMat"}, "values": {"host_band_gap_eV": 4.12, "stable_charges": [0, -1], "further_charges_may_be_stable": true, "transition_levels": [{"charges": "0/-1", "above_valence_band_eV": 0.65, "below_conduction_band_eV": 3.47, "kind": "hole localised at the defect"}], "formation_energy_with_fermi_level_at_valence_band_top_eV": {"0": 2.22, "-1": 2.87}, "formation_energy_with_fermi_level_in_mid_gap_eV": 0.81, "growth_for_these_energies": {"favours_the_defect": "most", "chemical_potentials_from_elements_at_0_K_eV": {"Er": -8.54, "Hf": -9.21}, "in_equilibrium_with": ["the phases into which the crystal would decompose, in its place", "O₂ gas at 1000 K and 1 bar", "solid HfO₂ from the Materials Project", "solid SnO₂ from the Materials Project", "solid Er₂Sn₂O₇ from the Materials Project"]}, "unpaired_electrons_outside_4f_shells": {"0": 1, "-1": 0}, "capture_of_a_carrier": {"charge_before": 0, "captures": "electron", "zero_phonon_line_eV": 3.47, "relaxation_energy_eV": 1.14, "mean_phonon_energy_meV": 53, "huang_rhys_factor": 21.4, "classical_barrier_to_nonradiative_capture_eV": 1.19, "emission_peak_if_radiative_eV": 2.33, "emission_width_at_300_K_eV": 0.66}}, "ground_state": {"method": "r²SCAN", "program": "our DFT code", "energy_above_hull_meV_per_atom": 26, "magnetic_order": "none"}, "notes_on_the_results": {"notes": ["Aligned by the mean electrostatic potential, HSE06's valence-band top lies 0.79 eV below r²SCAN's, and its conduction-band bottom 0.29 eV above r²SCAN's, whose gap is 3.04 eV with the supercell's settings. These values leave out spin–orbit coupling, which hardly changes the ground state's gap. Unless it is said below, a deep level stays put while those edges move, so its depth changes by that edge's shift.", "The formation energies and levels are from single points in our DFT code with r²SCAN, at the same k-point, on the structures that VASP relaxed: the perfect cell's and the defect's at charges of +1 and −1, and also as the trapped hole distorts it. The elements' energies are our DFT code's too, as the chemical potentials are. The structures, the spins, the orbitals that decide which states count and the relaxation that follows a capture are VASP's. So are r²SCAN's own gap and band edges above, and the energy by which the perfect crystal traps a carrier, which therefore compares only roughly with the energies here. Our DFT code holds the 4f electrons of Er in the core too, with an f projector that was set by agreement with VASP.", "At the level (0/−1) the hole is localised on a single O (one with 1 Er and 2 Sn neighbours). Its energy is taken from the orbital that it empties, in the distorted cell with that orbital filled, since r²SCAN would spread it out, and moves with the valence-band top from r²SCAN to HSE06. It isn't known whether the defect can turn positive, since no starting structure put a second hole into the first one's distortion.", "At a charge of −1, it has 6 O at 2.17 to 2.21 Å, where Hf had 6 O at 2.08 Å. At a charge of 0 the defect has the localised hole. 80% of its orbital is on one O. The O's 2 bonds to Sn, of 2.03 Å, lengthen by 0.11 Å, and its bond to Er, of 2.17 Å, lengthens by 0.12 Å.", "These energies put the crystal 26 meV per atom above its competing phases of other formulas, which is within the functional's error, so it is taken as level with them, which narrows the chemical potentials' range or fixes them.", "At a charge of 0 the defect can capture an electron from the conduction-band bottom, which frees 3.47 eV. The atoms then move, by 2.8 amu^½ Å in mass-weighted distance, and give 1.14 eV to phonons, so the emission peaks at 2.33 eV. Of that relaxation, 0.36 eV is the correction for the cell's size, mostly for the ions' polarisation beyond it. The motion and its forces are only those within the cell. By the forces that set off that motion, the phonons' mean energy is 53 meV, and so the Huang–Rhys factor is 21. That makes the band 0.58 eV wide at half its height in the cold, and 0.66 eV at 300 K. The two states' parabolas cross 1.2 eV up, which is the classical barrier to capture without light. Any error in HSE06's gap passes into these energies. Stiff modes rule the phonons' mean energy, so the Huang–Rhys factor is a lower bound. This isn't the light of a transition within Er's own d or f shells, which wasn't calculated. In our tests in GaN, this method's emission peaks were 0.15 to 0.9 eV too low.", "By this method a hole also traps itself in the perfect crystal, by 0.29 eV, so no more than the rest of its depth binds it to the defect.", "With the Fermi level at the valence-band top, the formation energy is 3.96 eV at a charge of +1. By these runs that charge is never stable, and in a larger cell the defect may not keep it.", "O₂ is taken as no richer than at 1000 K and 1 bar, and all else is at 0 K. With the Fermi level less than 1.25 eV below the conduction-band bottom its energy is below zero, so it would form until it had pushed the Fermi level back.", "Only the nearest neighbours are listed, so longer bonds may be left out. HSE06 often makes so wide a gap too narrow, by a few tenths of an eV or, in the widest, by over 2 eV, so levels may lie further from one edge or both than is given, and one just inside the true gap may be missed. The edges' error also passes into the formation energies of charged states, and of those with a shallow or localised carrier."]}, "run_times": {"this_property": ["Our DFT code, r²SCAN single point, 2 runs: 15 s (6 atoms, 128 k-points) and 34 s (72 atoms, 1 k-point) on 4 vCPUs.", "Our DFT code, r²SCAN single point, 3 runs (72 atoms, 1 k-point, charged cell): 9 to 11 s each on 16 vCPUs (AMD EPYC), summing to 31 s.", "Our DFT code, HSE06 single point (6 atoms, 64 k-points): 5 s on 16 vCPUs (AMD EPYC).", "Our DFT code, r²SCAN single point with band energies, 2 runs (6 atoms, 250 k-points): 7 s (bands at 4 k-points) and 10 s (bands at 22 k-points) on 4 vCPUs (Intel Xeon).", "Our DFT code, r²SCAN DFPT Γ-point phonons, permittivity and Born charges with their ground state (6 atoms, 128 k-points, further k-points of its own for the field's response): 26 s on 4 vCPUs (Intel Xeon 6975P-C).", "pydefect, finite-size charge corrections, 16 runs: 2 to 3 s each on 4 vCPUs, summing to 38 s.", "Its runs, timed or not, include those on the perfect crystal, and any on an element, but not those behind its hull of competing phases."]}}